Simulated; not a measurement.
{"formula": "PtSeS", "space_group": "R-3m", "property": "band gap", "method": {"name": "HSE06, without phonons or spin–orbit coupling, but for the values that name the coupling", "program": "dft", "known_error": "In our tests on nine compounds of Pd, Pt or Ir without moments, none an oxide, fluoride or chloride, HSE06 missed the measured gap by 0.3 eV on average, either way."}, "notes": ["HSE06's band edges were sought on its k-mesh, at points where the ground state's bands lie at or near their edges, and where its own levels pointed to a narrower gap. So a place that symmetry doesn't fix is usually taken from those bands, and is only rough.", "The change that spin–orbit coupling makes to the gap is from HSE06 made self-consistent with it.", "Coordinates of k are in the reciprocal axes of the conventional cell."], "caution": "The crystal's structure or ground state is in some doubt; see the notes after the results.", "structure": {"cell": {"a": 3.619, "c": 33.196}, "sites": [["Pt", "6c", 0, 0, 0.0851], ["Se", "6c", 0, 0, 0.3782], ["S", "6c", 0, 0, 0.2115]], "relaxed_in": "r²SCAN+rVV10", "starting_structure": "a calculated one from the Open Quantum Materials Database"}, "values": {"band_gap_eV": 1.12, "gap_type": "indirect", "valence_top_at": "Γ", "conduction_bottom_at": "near k = (0, 0.27, 1.12)", "least_direct_gap_eV": 1.53, "least_direct_gap_at": "near k = (0, 0.24, 1.29)", "band_gap_with_spin_orbit_eV": 1.16, "least_direct_gap_with_spin_orbit_eV": 1.55}, "ground_state": {"method": "r²SCAN+rVV10", "program": "dft", "energy_above_hull_meV_per_atom": 26, "band_gap_eV": 0.72, "band_gap_with_spin_orbit_eV": 0.75, "magnetic_order": "none"}, "notes_on_the_results": {"notes": ["The remaining notes are on the crystal's structure and ground state.", "Another structure of this formula, one from the Materials Project in space group P3m1, lies 15 meV per atom below the crystal."]}, "run_times": {"this_property": ["HSE06 single point with band energies, 2 runs (6 atoms): 10 s (49 k-points, bands at 3 k-points) and 17 s (128 k-points, bands at 4 k-points) on 16 vCPUs.", "HSE06 single point (6 atoms, 128 k-points): 14 s on 16 vCPUs (AMD EPYC).", "HSE06+SOC single point with band energies (6 atoms, 49 k-points, bands at 3 k-points): 55 s on 16 vCPUs (AMD EPYC).", "Together these used 26 vCPU-minutes."]}}